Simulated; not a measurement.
{"formula": "CdGeAsP", "space_group": "Cc", "property": "point defect", "of": {"defect": "In on Cd's site"}, "method": {"name": "HSE06 supercell at one k-point, with the atoms held where r²SCAN left them after a search in PBEsol, and corrected for its size", "program": "VASP 6.6.1, with our DFT code for the band gap and the permittivities, and pydefect 0.10.1 for the correction", "known_error": "Twenty donors' levels were 0.13 eV from measured ones on average, but the eight deeper than 0.1 eV were 0.3 off and the worst 1.2."}, "notes": ["Charges from +1 to −1 were calculated, in a supercell of 48 atoms whose images lie 10.8 Å apart. There, at one mean-value k-point, away from Γ, VASP relaxed eight defect structures with PBEsol, and then, with r²SCAN, the best at each charge that the defect held. A relaxation stops, often at its first step in the second functional, once it is predicted to gain under 4 meV more in the first or 8 meV in the second, and that gain is counted. One that runs out of steps may have up to 50 meV left. The size correction (after Kumagai and Oba) uses a static permittivity of 14.8 to 14.9 by axis.", "Only the nearest neighbours are listed, so longer bonds may be left out.", "A shallow level's depth isn't the hybrid's own, since the model takes its mass and permittivity from the study in r²SCAN."], "caution": "Some of these results are doubtful; see the notes after them.", "values": {"host_band_gap_eV": 1.03, "stable_charges": [1, 0], "further_charges_may_be_stable": true, "transition_levels": [{"charges": "+1/0", "above_valence_band_eV": 1.03, "below_conduction_band_eV": 0.0, "kind": "shallow donor"}]}, "structure": {"cell": {"a": 8.302, "b": 8.304, "c": 6.871, "beta": 126.49}, "sites": [["Cd", "4a", 0, 0.1343, 0], ["Ge", "4a", 0.0128, 0.3795, 0.5005], ["As", "4a", 0.1481, 0.1378, 0.7493], ["P", "4a", 0.1182, 0.3931, 0.2513]], "relaxed_in": "r²SCAN", "starting_structure": "a calculated one from the Open Quantum Materials Database"}, "ground_state": {"method": "r²SCAN", "program": "our DFT code", "energy_above_hull_meV_per_atom": 3, "magnetic_order": "none"}, "notes_on_the_results": {"notes": ["VASP then ran HSE06 on two of the defect's structures and on the perfect cell, with the atoms held. Those are the states that were stable in r²SCAN or might become so, and the hybrid hasn't tested any other charge. The valence-band top is the perfect cell's highest level, moved by r²SCAN's step from its k-point to the true top, and the gap of 1.0 eV is HSE06's by our DFT code.", "As the Fermi level rises through the gap, the defect's charge goes from +1 to 0. (+1/0) is shallow: no deeper state of its electron was found, and a hydrogen-like model with a calculated band mass of 0.083 free-electron masses binds it by under 0.01 eV. No negative state was found to be stable in the gap.", "Counting from the valence-band top, the study from r²SCAN's energies, in the same gap, has (+1/0) shallow, under 0.01 eV from the conduction-band bottom by a hydrogen-like model.", "At a charge of +1, it has 2 P at 2.57 Å and 2 As at 2.64 Å, where Cd had 2 P at 2.56 Å and 2 As at 2.65 Å.", "In HSE06 some of the charge is in a band at a charge of 0, so that state is left out.", "At a charge of −1 the extra electrons spread widely from each of the search's usual starting structures that settled in PBEsol, whose conduction band lies too low. So four distorted starting structures were relaxed again at a k-point where that band lies 0.54 eV higher. The lowest structure that kept those electrons localised gave no such state back at the usual k-point, with its atoms held. A DX centre isn't ruled out.", "These further numbers aren't settled. A state at a charge of 0 isn't counted, since some of the charge is in a band. If it is counted, then by HSE06's own states, at +1 and 0, (+1/0) lies 0.42 eV inside the conduction band. The energy of so spread an electron depends on the cell. At its one k-point, the perfect crystal's lowest empty level lies 0.74 eV above the conduction-band bottom, and the electron gains up to 0.11 eV by exchange with itself.", "The remaining notes are on the crystal's structure and ground state.", "At its size, the gap in r²SCAN is typically 20 to 40% too narrow, by our tests, and can be under half the real one."]}, "run_times": {"this_property": ["Our DFT code, r²SCAN single point (8 atoms, 60 k-points): 8 s on 4 vCPUs (AMD EPYC).", "Our DFT code, HSE06 single point with band energies (8 atoms, 75 k-points, bands at 3 k-points): 78 s on 16 vCPUs (AMD EPYC).", "Our DFT code, r²SCAN single point with band energies (8 atoms, 5×5×5 k-mesh, bands at 4 k-points): 14 s on 4 vCPUs (AMD EPYC).", "Our DFT code, r²SCAN DFPT Γ-point phonons, permittivity and Born charges with their ground state (8 atoms, 200 k-points, further k-points of its own for the field's response): 4.7 min on 16 vCPUs (AMD EPYC).", "pydefect, finite-size charge corrections, 9 runs: 2 to 3 s each on 4 vCPUs, summing to 22 s.", "Its runs, timed or not, include those on the perfect crystal, and the semilocal search for the defect's structures."]}}